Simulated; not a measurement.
{"formula": "CsPmCdTe3", "space_group": "Cmcm", "property": "relaxed structure and formation energy", "method": {"name": "r²SCAN+rVV10", "program": "our DFT code"}, "notes": ["A learned potential took the relaxation's first steps, and DFT finished it. No distortion of lower symmetry was looked for, except any that an order of spins or orbitals brings, so the crystal may be unstable against one.", "The values with spin–orbit coupling rest on a further run, with no atom moved. All the others leave it out. In our tests on six compounds, our DFT code and VASP differed by 0.01 eV per atom on average in the coupling's effect on the formation energy.", "The hull is built from a list of measured and predicted phases of these elements, in the same method. Most of those were relaxed by a learned potential and then loosely by DFT, which in a few left the potential's cell as it was.", "The density takes Pm's mass number as 145.", "A label such as Te1 counts that element's sites, in the structure's order.", "The formation energy is relative to bcc Cs, double hcp Pm, hcp Cd and trigonal Te.", "Our list of phases has no other structure of this formula, so none was compared.", "Pm is calculated as trivalent, with its 4f electrons held in the core, so their moment and levels are left out. Its PAW file is pslibrary's, regenerated with an added f projector that was set by agreement with VASP.", "Holding 4f in the core leaves false steps in formation energy from one lanthanide to the next. The energy above the hull mostly cancels these steps. A frozen 4f shell overstates the lanthanides' contraction. In our r²SCAN tests against measured cells, insulators' volumes were typically 2% too large with Pr or Nd and 1 to 2% too small with Dy to Tm, against 0.5% too large with Y, La or Lu.", "Promethium has no stable isotope, so this crystal is radioactive.", "The gap in r²SCAN+rVV10 is typically 20 to 30% too narrow, by our tests.", "With spin–orbit coupling a gap in r²SCAN+rVV10 is usually too narrow, so it needn't be nearer the real one than the gap without.", "Its values with spin–orbit coupling are our DFT code's without it, plus the changes that VASP finds in r²SCAN, since our DFT code can't add it with our PAW files that hold 4f electrons in the core."], "structure": {"cell": {"a": 4.564, "b": 16.717, "c": 11.952}, "sites": [["Cs", "4c", 0, 0.2523, 0.25], ["Pm", "4a", 0, 0, 0], ["Cd", "4c", 0, 0.5401, 0.25], ["Te", "4c", 0, 0.935, 0.25], ["Te", "8f", 0, 0.3727, 0.5501]], "relaxed_in": "r²SCAN+rVV10", "before_relaxation": {"source": "a guess, made by putting other elements into another crystal's structure, and relaxing or resizing it with learned potentials", "space_group": "Cmcm", "cell": {"a": 4.612, "b": 17.132, "c": 12.045}, "sites": [["Cs", "4c", 0, 0.2495, 0.25], ["Pm", "4a", 0, 0, 0], ["Cd", "4c", 0, 0.536, 0.25], ["Te", "4c", 0, 0.9344, 0.25], ["Te", "8f", 0, 0.3783, 0.5512]]}}, "values": {"formation_energy_eV_per_atom": -1.318, "energy_above_hull_meV_per_atom": 0, "band_gap_eV": 1.77, "gap_is_direct": false, "least_direct_gap_eV": 1.84, "density_g_per_cm3": 5.63, "volume_Å3_per_atom": 37.99, "magnetic_order_without_4f_moments": "none", "formation_energy_with_spin_orbit_eV_per_atom": -1.307, "band_gap_with_spin_orbit_eV": 1.53, "least_direct_gap_with_spin_orbit_eV": 1.6, "dimensions_of_bonding": 3, "is_polar": false, "nearest_neighbours_Å": {"Cd–Te": 2.8, "Pm–Te": 3.18, "Cs–Te": 3.81}, "neighbours": {"Cs": "8 Te (2 at 3.81, 4 at 3.91 and 2 at 4.11 Å)", "Pm": "6 Te at 3.18 Å [PmTe₆ octahedron]", "Cd": "4 Te (2 at 2.80 and 2 at 2.88 Å) [CdTe₄ tetrahedron, angles 105 to 117°]", "Te1": "2 Cd at 2.88 Å (105° apart), 2 Pm at 3.18 Å and 2 Cs at 3.81 Å", "Te2": "1 Cd at 2.80 Å, 2 Pm at 3.18 Å and 3 Cs (2 at 3.91 and 1 at 4.11 Å)"}, "shortest_distances_of_other_pairs_Å": {"Pm–Cd": 3.82}, "lowest_mixture_of_other_formulas": [{"formula": "CsPmTe2", "space_group": "R-3m", "share_of_atoms": 0.667, "formation_energy_eV_per_atom": -1.684, "structure_is_by_analogy": true}, {"formula": "CdTe", "space_group": "F-43m", "share_of_atoms": 0.333, "formation_energy_eV_per_atom": -0.517, "structure_is_from": "the Materials Project"}], "energy_above_that_mixture_meV_per_atom": -23}, "notes_on_the_results": {"notes": ["Through its 6 Te, Pm shares edges with 2 Pm and 4 Cd, and corners with 2 Pm (Pm–Te–Pm 140°). Through its 4 Te, Cd shares edges with 4 Pm, and corners with 2 Cd (Cd–Te–Cd 105°). That count leaves out Cs.", "The relaxed crystal is itself among the listed phases, one built by analogy with a form of CsSmCdTe₃.", "No moments survive from a start with parallel spins.", "The band gap is indirect, from Γ to the zone-boundary point k = (0, 1, 0). The least direct gap lies at Γ. Here k is in the reciprocal axes of the conventional cell.", "In VASP's r²SCAN, the gap with spin–orbit coupling is 1.57 eV, against 1.81 eV without it. Its band edges weren't searched for again with spin–orbit coupling, so its gap with that may be too wide."], "on_the_method": {"known_error": "On compounds with a large volume per atom in our tests, it missed measured formation enthalpies by 0.06 eV per atom and volumes by 1.7% on average. Its competing phases and elements may have used any of our builds. Put on one zero, their energies agreed within 0.13 meV per atom in nine of ten, but about one magnetic run in fifty ended in another state."}}, "run_times": {"relaxation_and_ground_state": ["The learned potential PET-OMat, first guess at the structure, which DFT may not use (12 atoms): 7 s on 4 vCPUs (AMD EPYC).", "Our DFT code, r²SCAN+rVV10 single point (12 atoms, 24 k-points, spin-polarised): 33 s on 4 vCPUs (Intel Xeon).", "Our DFT code, r²SCAN+rVV10 relaxation, 2 runs (12 atoms): 10 s (96 k-points, 2 steps) and 19 s (24 k-points, 7 steps) on 16 vCPUs (Intel Xeon).", "Our DFT code, r²SCAN+rVV10 single point with band energies (12 atoms, 24 k-points, bands at 48 k-points): 14 s on 16 vCPUs (Intel Xeon).", "Our DFT code, r²SCAN+rVV10 single point with band energies (12 atoms, 24 k-points, bands at 9 k-points): 27 s on 4 vCPUs (Intel Xeon)."]}}